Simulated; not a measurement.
{"step": "BH3* → BH2* + H*", "covered_by": "Me-amd*, 5 in the cell, or 3.1 a nm²", "abbreviations": {"Me-amd": "N,N'-dimethylacetamidinate, C4H9N2"}, "face": "Ru(0001)", "about": "Part of a network of reactions for the thermal atomic layer deposition of Ru on itself. The slab was cut from the crystal at rev-vdW-DF2's lattice (a = 2.711, c = 4.276 Å), and is 6.4 Å thick, with its lowest 50% of atoms held. In rev-vdW-DF2's tests of this slab with Cl, CO and an adatom, a finer k-mesh than the energies' moved an energy of adsorption by up to 0.01 eV (0.5%), a wider cell (where the site was the same) by 0.01 eV (0.6%), and more held layers by 0.07 eV (3.3%), where the percentages are of those energies' mean size.", "method": "Plane-wave PAW DFT in our DFT code. rev-vdW-DF2 made the structures and vibrations, from starts that learned potentials proposed, and r²SCAN+rVV10, optB88-vdW and RPBE are single points on those structures. optB88-vdW is close kin to rev-vdW-DF2, so their agreement shows little. RPBE has no dispersion, so it binds large fragments too weakly, to the slab and to each other. A star marks what is adsorbed. Energies are electronic, with no zero-point energy unless they say so. PET-MAD ran with D3 dispersion. The slab is Ru100, with its lowest 50 atoms held, in a cell of 1.59 nm² by 25 Å, with a dipole correction. Its k-mesh is 2×2 shifted for structures and 3×3 shifted for energies, which are extrapolated from a Gaussian smearing of 0.2 eV. Each energy had a search for lower electronic states. rev-vdW-DF2's also tested for a magnet, and the other methods have spin only where it found one. In a bond or a structure the slab's atoms are marked (s) and the layer's (l), and z is from the slab's highest atom under the layer alone. Atoms count as bonded within 1.22 times the sum of their covalent radii plus 0.1 Å, and hollows of different stacking aren't told apart. Wavenumbers are with the slab held still, so by the reduced mass the stretch of a bond to one of its atoms is too low, by up to about half where that atom is much the lighter. The layer is held still too, so the stretch of a heavy atom's bond to one of its light atoms can be several times too low. The layer's copies are spectators, and whatever the equation names is added to them. Every structure has that same count, which stay whole on the slab but are arranged anew, and its energy is taken against the layer alone, as its own search arranged it, which needn't be the lowest way. What is added can squeeze the spectators into the rest of a small cell, which can cost more than on a wide face at this coverage. Only a metal atom that is added, bare or in a complex, may bond to spectators, and not if one of its ligands is their like. Any other bond to one counts as another species, and so as another step. Whether such a layer would form, or last at a process's temperature, isn't tested here. Each reactant and product is at its lowest found, in a cell of its own with the whole layer.", "the_layer_alone_in_rev-vdW-DF2": {"copies_by_their_bonds": {"N to 1 Ru (×2)": 3, "N to 1 Ru; N to 2 Ru": 2}}, "search": "The learned potential PET-MAD began 18 scans and 40 guesses with the bonds half made, tried tops in 64 further arrangements of the spectators, and refined the lowest. DFT tried 2 of its lowest paths, and a lower one may exist. Moves between sites, of the spectators too, are taken to be faster than the step.", "known_errors": ["Against 15 barriers of small molecules on Ru, Rh, Ir and NiAl, derived from measurements (three are those of functionals that match molecular beams, one of them RPBE), the mean absolute error was 0.41 eV (46% of the mean size) in rev-vdW-DF2, 0.50 (55%) in r²SCAN+rVV10, 0.35 (39%) in optB88-vdW and 0.16 (18%) in RPBE. On average rev-vdW-DF2 put the 7 from the gas 0.56 eV (77%) too low, the 5 splittings on the surface 0.29 eV (31%) too low and the 3 recombinations 0.28 eV (22%) too high. In rev-vdW-DF2, 29 differences between them of over 0.2 eV (0.87 on average) were 58% off, and 86% had the right sign. So rev-vdW-DF2 missed our pass mark (0.2 eV and 25%, with differences under 50% off and 85% right in sign). RPBE met it. Trends between faces are barely tested. No measured case had a halogen, a precursor or a large ligand, or was on Mo or a silicide.", "That check is of clean faces. Among spectators only two values were checked, water's binding among O on Ru and CO's barrier to burning among O on Rh (with 0.44 of a layer, against the measured 0.5), and the mean absolute error was 0.18 eV (20% of the mean size) in rev-vdW-DF2, 0.33 (37%) in r²SCAN+rVV10, 0.18 (21%) in optB88-vdW and 0.27 (30%) in RPBE. These are too few for a pass.", "A lower arrangement may exist. A fragment that is no step's reactant has seldom had such a start.", "Of 161 random states and tops on covered faces, a search twice as long from another seed found one lower by over 0.1 eV for 29 (18%), by 1.12 eV at most, and only a higher one for 25. It found one for 1 of the 2 that had none.", "In 14 random cases with no spin in the narrower cells, VASP's r²SCAN+rVV10 gave the saddles' heights over their two ends within 0.008 eV of this program's on average (1.0% of their mean size), and 0.04 eV at worst."], "outcome": "The top is a saddle that was converged on DFT's forces, with a negative curvature along its mode. DFT relaxations from its two sides gave the structures before and after it. Those could stop at 0.05 eV/Å, so either may be a shelf and no true minimum.", "top_above_the_reactants_eV": {"covered": {"rev-vdW-DF2": 0.19, "r²SCAN+rVV10": 0.18, "optB88-vdW": 0.2, "RPBE": 0.21, "range": "0.03 eV, 15% of their mean size (0.02 eV without RPBE)"}, "clean": {"rev-vdW-DF2": 0.31, "r²SCAN+rVV10": 0.28, "optB88-vdW": 0.32, "RPBE": 0.33}}, "top_above_the_free_molecule_eV": {"covered": {"rev-vdW-DF2": -2.46, "r²SCAN+rVV10": -2.72, "optB88-vdW": -2.24, "RPBE": -1.55, "range": "1.17 eV, 52% of their mean size (0.48 eV without RPBE)", "signs": "agree"}, "clean": {"rev-vdW-DF2": -2.7, "r²SCAN+rVV10": -3.06, "optB88-vdW": -2.44, "RPBE": -2.04}}, "top_above_the_products_eV": {"covered": {"rev-vdW-DF2": 0.16, "r²SCAN+rVV10": 0.2, "optB88-vdW": 0.18, "RPBE": 0.2, "range": "0.04 eV, 22% of their mean size (0.04 eV without RPBE)"}, "clean": {"rev-vdW-DF2": 0.23, "r²SCAN+rVV10": 0.23, "optB88-vdW": 0.21, "RPBE": 0.21}}, "reaction_energy_eV": {"covered": {"rev-vdW-DF2": 0.03, "r²SCAN+rVV10": -0.02, "optB88-vdW": 0.02, "RPBE": 0.01, "range": "0.05 eV, of values near zero (0.05 eV without RPBE)", "signs": "too near zero to tell"}, "clean": {"rev-vdW-DF2": 0.08, "r²SCAN+rVV10": 0.05, "optB88-vdW": 0.11, "RPBE": 0.12}}, "rise_of_the_top_from_the_clean_face_eV": {"rev-vdW-DF2": 0.23, "r²SCAN+rVV10": 0.34, "optB88-vdW": 0.19, "RPBE": 0.49, "range": "0.30 eV, 96% of their mean size (0.15 eV without RPBE)", "signs": "agree"}, "rates": {"about": "By transition-state theory, at kT/h over the highest in free energy of the top and the two sides, with no tunnelling, diffusion or count of equivalent paths. Where two fragments meet, a constant is per site, and is to be multiplied by both coverages. The adsorbate's atoms vibrate harmonically on a rigid slab, with imaginary modes and those under 50 cm⁻¹ raised to that, which understates the entropy of what is loosely bound. They leave out the layer's own vibrations and the entropy of its arrangements.", "°C": [200, 300, 400], "forward": {"rev-vdW-DF2_zero_point_change_to_the_top_eV": -0.08, "rev-vdW-DF2_prefactor_over_the_top_at_300_°C_per_s": "1.2e+13", "log10_rate_constant_per_s": {"rev-vdW-DF2": [11.9, 12.1, 12.4], "r²SCAN+rVV10": [11.9, 12.2, 12.4], "optB88-vdW": [11.8, 12.1, 12.3], "RPBE": [11.7, 12.0, 12.2], "range": [0.2, 0.2, 0.2], "range_without_RPBE": [0.1, 0.1, 0.1]}}, "backward": {"rev-vdW-DF2_zero_point_change_to_the_top_eV": -0.01, "rev-vdW-DF2_prefactor_over_the_top_at_300_°C_per_s": "8.4e+12", "log10_rate_constant_per_s": {"rev-vdW-DF2": [11.2, 11.6, 11.8], "r²SCAN+rVV10": [10.8, 11.2, 11.5], "optB88-vdW": [11.0, 11.4, 11.6], "RPBE": [10.8, 11.2, 11.5], "range": [0.4, 0.4, 0.3], "range_without_RPBE": [0.4, 0.4, 0.3]}}, "from_the_gas": {"about": "Of an ideal gas that is trapped at every collision, and then either leaves or takes this step, on 15 sites a nm². It assumes a free way to where the path begins, which may be a ready hole in the layer, so the real chance may be orders of magnitude lower.", "collisions_per_site_and_s_at_10_Pa": [22000.0, 20000.0, 18000.0], "log10_chance_per_collision_if_the_way_in_is_free": {"rev-vdW-DF2": [0.0, 0.0, 0.0], "r²SCAN+rVV10": [0.0, 0.0, 0.0], "optB88-vdW": [0.0, 0.0, 0.0], "RPBE": [0.0, 0.0, 0.0], "range": [0.0, 0.0, 0.0], "range_without_RPBE": [0.0, 0.0, 0.0]}}}, "in_rev-vdW-DF2": {"apart": {"BH3*": "B to 3 Ru; H to 1 Ru (×2)", "BH2*": "B to 3 Ru; H to 1 Ru", "H*": "H to 3 Ru"}, "along_the_path": {"before": {"eV_against_the_top_on_the_structures_mesh": -0.19, "parting_B1–H2_Å": 1.37, "bonded": "B to 3 Ru; H to 1 Ru (×2)"}, "top": {"eV_against_the_top_on_the_structures_mesh": 0.0, "parting_B1–H2_Å": 2.09, "bonded": "B to 3 Ru; H to 1 Ru (×2)"}, "after": {"eV_against_the_top_on_the_structures_mesh": -0.2, "parting_B1–H2_Å": 3.08, "bonded": "B to 3 Ru; H to 3 Ru; H to 1 Ru"}}, "at_the_top": {"bonds_to_the_slab_Å": {"B1–Ru(s)": [2.13, 2.19, 2.2], "H2–Ru(s)": [1.62], "H4–Ru(s)": [1.72]}, "own_bonds_Å": {"B1–H3": 1.22, "B1–H4": 1.39}, "bader_charge_e": -0.33, "bader_charges_e": {"B1": 0.76, "H2": -0.15, "H3": -0.6, "H4": -0.35}, "work_function_eV": {"the_layer_alone": 2.63, "with_it": 2.67}, "wavenumbers_cm-1": "326i 333 367 504 543 575 690 803 1318 1727 1971 2376", "to_the_nearest_spectators_Å": ["H3–H(l) 2.11", "H2–C(l) 2.65", "B1–N(l) 3.01"], "structure_Å": "B1 0.00 0.00 1.44; H2 1.91 -0.83 1.47; H3 -0.12 -0.28 2.62; H4 -0.04 1.38 1.61; Ru(s) 1.32 -0.79 -0.04; Ru(s) -0.10 1.58 -0.09; Ru(s) -1.50 -0.78 0.04; H(l) 0.93 -2.03 3.17; C(l) 3.46 0.83 2.84; N(l) -2.87 -0.82 1.82"}}, "notes": ["Some of the clean face's values are from a cell of another width."], "doubts": ["The barrier to getting through the layer from the gas has no estimate here, and may be what limits this step."], "run_times": ["a search for a fragment's layers with the learned potential PET-MAD (220 atoms): 5,787 s on 16 vCPUs (AMD EPYC).", "anneals by molecular dynamics, and relaxations with a learned potential, and not DFT (175 atoms): 136 s on one shared H100.", "relaxations with a learned potential, and not DFT (175 atoms): 3 s on one shared H100.", "rev-vdW-DF2 relaxation of a slab in our DFT code, 4 runs (175 atoms): 212 to 501 s each on 16 vCPUs (AMD EPYC).", "rev-vdW-DF2 single point on a slab in our DFT code, with a search for lower electronic states, 3 runs (175 to 179 atoms): 58 to 3,169 s each on 16 vCPUs (AMD EPYC, Intel Xeon).", "a search for a fragment's poses with the learned potential PET-MAD (104 atoms): 178 s on 16 vCPUs (AMD EPYC).", "a search for a step's saddles with the learned potential PET-MAD, 2 runs (104 to 179 atoms): 896 to 1,835 s each on 16 vCPUs (AMD EPYC, Intel Xeon).", "a search for a fragment's poses among spectators with the learned potential PET-MAD (179 atoms): 1,387 s on 16 vCPUs (Intel Xeon).", "rev-vdW-DF2 search for a saddle and its ends in our DFT code, with the learned potential PET-MAD choosing the steps (179 atoms): 1,473 s on 16 vCPUs (AMD EPYC).", "r²SCAN+rVV10 single point on a slab in our DFT code, with a search for lower electronic states, 2 runs (175 to 179 atoms): 311 to 1,693 s each on 16 vCPUs (AMD EPYC, Intel Xeon).", "optB88-vdW single point on a slab in our DFT code, with a search for lower electronic states, 2 runs (175 to 179 atoms): 117 to 175 s each on 16 vCPUs (AMD EPYC, Intel Xeon).", "RPBE single point on a slab in our DFT code, with a search for lower electronic states, 2 runs (175 to 179 atoms): 86 to 330 s each on 16 vCPUs (AMD EPYC, Intel Xeon).", "rev-vdW-DF2 force constants of an adsorbate by finite differences in our DFT code (179 atoms): 910 s on 16 vCPUs (AMD EPYC)."]}